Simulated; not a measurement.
{"series": "Guests making the same hops into vacancies of amorphous W₃₆Si₁₄N₅₀, in which only the guest changes", "guest": "Bi", "host": "amorphous W₃₆Si₁₄N₅₀", "what": "One Bi atom on a site of W, hopping into a vacancy of that site's element beside it. A real glass needn't diffuse by vacancies, which can close up, above all when it's warm.", "method": "Plane-wave PAW DFT in our DFT code, in neutral cells at the host's own lattice, with a Gaussian smearing of 0.1 eV and no vibrational terms. r²SCAN relaxed the atoms to about 0.025 eV/Å, and ran climbing-image elastic bands to 0.06, at the one k-point (¼, ¼, ¼) and without the program's default test that a top has only one unstable direction. Its energies are single points with a search for lower electronic states, on a shifted 2×2×2 mesh, with a smooth cutoff centred on 510 eV, and are extrapolated to no smearing. PBEsol and RPBE have the same structures, scaled to the host's volume in that functional, with no relaxation or search of their own, so a very low barrier can come out negative. They start from r²SCAN's state, or for a foreign guest from V to Ni afresh, with a moment on it.", "search": "The learned potential PET-MAD-S 1.6 tried 24 random vacancies, each with up to three of its nearest like atoms. 24 stayed open at both ends of a hop with a barrier, and each took its easiest such hop. r²SCAN ran 12 of them for the host's own atom, and these are among those that it confirmed. So they aren't a fair sample of all its sites, and probably favour that atom over a guest. A guest starts from that atom's band. The potential also relaxed three bowed paths for it, and r²SCAN ran the lowest that went another way, if that was about as low. Other neighbours' hops, and the vacancy's way back round the guest, weren't tried.", "definitions": "The substitution energy is that of exchanging a host atom for the guest, with both elements as reservoirs. It and the binding count from any lower state to which the host relaxed once its atom was put back (host_settled_by_eV). A vacancy's formation energy is against its own element too. The binding is positive where the guest makes the vacancy cheaper to form. The barrier is the path's top over its start. The activation over the host's own atom is the guest's barrier, less that atom's on the same hop and less the binding. An element's reference is its crystal, relaxed in each functional: rhombohedral Bi; body-centred cubic W. A rate is (kT/h) exp(−barrier/kT), with that prefactor assumed, for a guest that is already at the start. It ignores the hop back, and so is no rate of diffusion. Neighbours lie within 0.45 Å of the sum of the two covalent radii. Charges and volumes are Bader's, and are null where the program warned of unstable basins at or beside the guest, and for Be, whose charges proved erratic. Moments are Hirshfeld's, and in a host that is otherwise no magnet a small one on the cell alone may be an artefact. atoms_near lists those within 3.6 Å of the guest, by their x, y and z from it in Å. band is at the one k-point, and gives each image's distance of the guest from its start in Å, and its energy in eV. Of the other bands, an unfinished one was usually stopped as too high, so its top is no saddle, and one to no well ends under 0.05 eV below its top. band's_warnings are the program's own codes. estimated_change_at_a_relaxed_volume_eV comes from the pressures and the bulk modulus, and isn't included in any value.", "lab_check": "This sort of host hasn't been checked. In metallic glasses, changes between guests in the main method's mean activation over the host's own atom missed those in measured activation energies of diffusion by 105% of their size.", "known_errors": "Sites differ, and one guest's barriers in one host scatter by a median 60% of their mean. A missed path leaves a barrier too high. Twice as many bowed paths from another seed moved 48 barriers by a mean of 0.000 eV (0.0% of their mean size). Going from the one k-point to the mesh moved 1309 barriers of voids and vacancies by a mean of 0.05 eV (5% of their mean size), and a 3×3×3 mesh then moved 16 voids' barriers by a mean of 0.02 eV (1% of their mean size). VASP's r²SCAN, on the same structures, differed from 23 barriers by a mean of 0.005 eV (0.5% of their mean size). The test of a top's order left 13 voids' barriers unchanged, 12 of them in metallic glasses. Three more, in trial cells of nitrides, gave no comparison, as the repeat found a lower start. No larger cell was tried.", "the_host": {"cells": "3 periodic cells with no surface, chosen from four or five for a low energy and no strong Bragg peak, though so small a cell can be partly ordered or demixed. Learned potentials quenched them from the melt (NEP89, under 1 GPa, at about 100 K/ps; PET-MAD-S 1.6 at about 200 K/ps), with springs to keep hot anions from pairing. The learned PET-MAD-S 1.6 annealed each briefly and kept whichever of 410 or more local disturbances, swaps of unlike atoms among them, lowered it, and r²SCAN relaxed it to about zero stress. Such a glass can still settle further, and a deposited film can be more porous, less pure or crystalline.", "atoms_in_a_cell": {"N": 56, "Si": 16, "W": 40}, "in_r²SCAN_without_spin": {"density_g_cm3": 10.64, "one_cell's_rough_bulk_modulus_GPa": 210, "states_at_the_Fermi_level_per_eV_and_atom": 0.23}}, "over_the_hops": {"on_W_sites": {"substitution_energy_eV": {"count": 4, "mean": {"r²SCAN": 2.78, "PBEsol": 2.49, "RPBE": 2.56}, "r²SCAN's_range": [2.02, 3.22], "r²SCAN's_standard_error": 0.26, "methods'_agreement_beyond_0.05_eV": {"on_each_member's_sign": {"agree": 4, "disagree": 0}, "on_each_pair's_order": {"agree": 5, "disagree": 0, "too_close_to_tell": 1}}}, "activation_over_the_host's_own_atom_eV": {"count": 1, "mean": {"r²SCAN": -0.49, "PBEsol": -0.56, "RPBE": -0.44}, "methods'_agreement_beyond_0.05_eV": {"on_each_member's_sign": {"agree": 1, "disagree": 0}}}}}, "hops": [{"hop": 1, "cell": 1, "between_sites_of": "W", "no_barrier": "From both sites the guest relaxed to within 1 Å of one place, so it makes no hop between them.", "no_binding": "The guest's places with and without the vacancy are 1.8 Å apart, so the difference between two sites would count as binding.", "substitution_energy_eV": {"r²SCAN": 2.02, "PBEsol": 1.75, "RPBE": 1.84}, "in_r²SCAN": {"with_no_vacancy": {"distance_from_the_site_Å": 0.9, "neighbours": {"N": {"count": 2, "shortest_Å": 2.28, "mean_Å": 2.39}, "Si": {"count": 1, "shortest_Å": 2.77, "mean_Å": 2.77}, "W": {"count": 6, "shortest_Å": 2.96, "mean_Å": 3.15}}, "charge_e": 0.83, "volume_Å³": 20.7, "moment_μB": 0.0}, "at_the_start": {"neighbours": {"Si": {"count": 3, "shortest_Å": 2.66, "mean_Å": 2.84}, "W": {"count": 4, "shortest_Å": 2.96, "mean_Å": 3.16}}, "charge_e": 0.56, "volume_Å³": 23.8, "moment_μB": 0.0, "atoms_near": "Si 0.76 1.39 2.14; N 1.33 1.44 -1.85; N 0.90 2.54 0.99; Si 0.91 -1.34 -2.38; N -0.73 -2.80 0.57; W -2.41 -1.62 0.58; Si 2.70 0.80 -0.99; W 2.55 -1.71 -0.54; N -2.01 2.17 1.17; W -1.98 0.68 2.52; N -2.26 1.53 -1.84; W -1.36 -0.33 -2.98; N -3.30 0.01 -0.06; N -2.15 -2.02 -1.57; N 2.73 -1.75 1.43; W 0.75 -3.45 -0.65"}}}, {"hop": 2, "cell": 1, "between_sites_of": "W", "substitution_energy_eV": {"r²SCAN": 2.92, "PBEsol": 2.77, "RPBE": 2.69}, "activation_over_the_host's_own_atom_eV": {"r²SCAN": -0.49, "PBEsol": -0.56, "RPBE": -0.44}, "in_r²SCAN": {"with_no_vacancy": {"distance_from_the_site_Å": 0.2, "neighbours": {"N": {"count": 4, "shortest_Å": 2.3, "mean_Å": 2.36}, "Si": {"count": 1, "shortest_Å": 2.99, "mean_Å": 2.99}, "W": {"count": 5, "shortest_Å": 2.93, "mean_Å": 3.15}}, "charge_e": 1.19, "volume_Å³": 18.4, "moment_μB": 0.0}, "at_the_start": {"neighbours": {"N": {"count": 4, "shortest_Å": 2.21, "mean_Å": 2.39}, "W": {"count": 6, "shortest_Å": 2.84, "mean_Å": 3.25}}, "charge_e": 1.17, "volume_Å³": 18.7, "moment_μB": 0.0, "atoms_near": "N -2.14 0.48 -0.23; N 0.26 1.74 -1.64; N 2.01 1.26 0.70; N -0.06 -2.48 -0.25; W 0.38 -0.30 2.80; W -0.09 -1.90 -2.12; N 1.75 -1.44 1.76; N -1.63 0.22 2.43; N -1.36 -0.43 -2.66; Si 2.95 0.75 -0.71; Si 2.90 -0.02 1.78; W 0.27 -3.08 1.45; W -1.46 1.62 -2.63; W 1.66 0.84 -2.95; W -2.99 -0.88 -1.59; Si 1.71 2.93 1.03; W -3.18 1.06 1.25"}, "at_the_top": {"neighbours": {"N": {"count": 3, "shortest_Å": 2.21, "mean_Å": 2.36}, "W": {"count": 5, "shortest_Å": 2.85, "mean_Å": 3.0}}, "charge_e": 1.06, "volume_Å³": 20.2, "moment_μB": 0.0, "atoms_near": "N -1.15 1.61 -0.99; N 1.21 -1.85 -0.78; N -0.36 1.33 2.10; N -2.10 -1.49 -0.88; W 1.60 0.40 2.33; W 0.79 -1.30 -2.56; N -0.81 -2.45 1.54; W -2.14 -0.09 -2.18; W -2.20 2.04 0.63; W 1.45 -2.43 1.17; N -0.40 0.21 -3.19; N 2.91 -0.82 1.23; N 2.69 1.90 0.28"}, "moving_most_across_the_top": "the guest", "at_the_end": {"neighbours": {"N": {"count": 5, "shortest_Å": 2.28, "mean_Å": 2.42}, "W": {"count": 8, "shortest_Å": 2.88, "mean_Å": 3.14}}, "charge_e": 1.15, "volume_Å³": 18.9, "moment_μB": 0.0, "cell's_moment_μB": 0.7}, "jump_Å": 1.94, "neighbours_left_behind": 4, "other_atoms_that_moved_over_1_Å": [], "band": [[0.0, 0.0], [0.1, 0.11], [0.1, 0.36], [0.3, 0.45], [0.5, 0.75], [0.9, 1.61], [1.3, 1.93], [1.7, 1.8], [1.9, 1.64], [2.0, 1.68], [1.9, 1.79]], "band's_warnings": ["neb_end_point"], "moved_with_spin": false, "rise_in_the_cell's_pressure_from_start_to_top_GPa": 0.79, "estimated_change_at_a_relaxed_volume_eV": {"barrier": -0.05}}}, {"hop": 3, "cell": 2, "between_sites_of": "W", "no_binding": "Beside the vacancy the guest led to an arrangement that is lower for the host's own atom too, and that gain would count as binding.", "substitution_energy_eV": {"r²SCAN": 3.22, "PBEsol": 2.9, "RPBE": 3.07}, "host_settled_by_eV": {"r²SCAN": 0.24}, "in_r²SCAN": {"with_no_vacancy": {"distance_from_the_site_Å": 0.3, "neighbours": {"N": {"count": 3, "shortest_Å": 2.28, "mean_Å": 2.34}, "Si": {"count": 2, "shortest_Å": 2.71, "mean_Å": 2.8}, "W": {"count": 5, "shortest_Å": 2.82, "mean_Å": 2.99}}, "charge_e": null, "moment_μB": 0.0}, "at_the_start": {"neighbours": {"N": {"count": 3, "shortest_Å": 2.19, "mean_Å": 2.35}, "Si": {"count": 2, "shortest_Å": 2.76, "mean_Å": 2.8}, "W": {"count": 5, "shortest_Å": 2.82, "mean_Å": 3.08}}, "charge_e": null, "moment_μB": 0.0, "atoms_near": "N 1.23 -1.26 1.30; N -0.33 -1.69 -1.59; N 0.00 0.90 -2.36; Si -1.46 2.25 0.67; W -2.64 -0.24 0.97; N 1.24 1.41 2.13; Si 0.57 -0.74 -2.68; W 2.49 -1.51 -0.27; W 0.04 2.70 -1.45; Si -2.01 -1.86 -1.66; W 1.71 2.62 0.69; N -2.48 -2.09 0.03; N 2.30 -0.98 -2.30; W 2.74 -0.03 2.01; N 2.09 2.40 -1.34"}, "at_the_top": {"neighbours": {"N": {"count": 2, "shortest_Å": 2.2, "mean_Å": 2.22}, "Si": {"count": 1, "shortest_Å": 2.64, "mean_Å": 2.64}, "W": {"count": 6, "shortest_Å": 2.61, "mean_Å": 3.21}}, "charge_e": 0.82, "volume_Å³": 22.8, "moment_μB": 0.0, "atoms_near": "N 1.67 1.18 0.81; N 1.74 -1.27 -0.58; W -2.44 -0.80 -0.47; Si -0.61 2.41 -0.89; N -0.87 -1.03 2.85; W 3.22 -0.17 0.45; N -0.91 2.04 2.39; W 2.12 2.43 -0.75; W -2.57 1.56 1.42; W 0.64 2.97 1.36; W 1.91 -2.78 0.59; N 0.14 -1.92 -2.94; N -2.10 -2.44 -1.47; W -2.79 -1.16 1.93"}, "moving_most_across_the_top": "the guest", "at_the_end": {"neighbours": {"N": {"count": 4, "shortest_Å": 2.23, "mean_Å": 2.37}, "W": {"count": 7, "shortest_Å": 2.79, "mean_Å": 3.15}}, "charge_e": 1.04, "volume_Å³": 20.1, "moment_μB": 0.0}, "jump_Å": 2.62, "neighbours_left_behind": 7, "other_atoms_that_moved_over_1_Å": [], "band": [[0.0, 0.0], [0.0, -0.02], [0.2, 0.16], [0.9, 0.33], [1.5, 0.58], [2.3, -0.39], [2.6, -0.23], [2.6, -0.51]], "band's_warnings": ["neb_end_point"], "other_bands'_tops_eV": ["0.58"], "moved_with_spin": false, "rise_in_the_cell's_pressure_from_start_to_top_GPa": 1.55, "estimated_change_at_a_relaxed_volume_eV": {"barrier": -0.18}}}, {"hop": 4, "cell": 3, "between_sites_of": "W", "no_binding": "The guest's places with and without the vacancy are 1.3 Å apart, so the difference between two sites might count as binding.", "doubts": ["Some of these results are doubtful; see the notes after them."], "substitution_energy_eV": {"r²SCAN": 2.96, "PBEsol": 2.54, "RPBE": 2.64}, "host_settled_by_eV": {"r²SCAN": 0.08}, "in_r²SCAN": {"with_no_vacancy": {"distance_from_the_site_Å": 0.7, "neighbours": {"N": {"count": 2, "shortest_Å": 2.32, "mean_Å": 2.47}, "W": {"count": 5, "shortest_Å": 2.63, "mean_Å": 2.85}}, "charge_e": 0.41, "volume_Å³": 21.4, "moment_μB": 0.0}, "at_the_start": {"neighbours": {"N": {"count": 4, "shortest_Å": 2.14, "mean_Å": 2.3}, "W": {"count": 4, "shortest_Å": 2.85, "mean_Å": 3.06}}, "charge_e": 1.42, "volume_Å³": 18.1, "moment_μB": 0.0, "atoms_near": "N 0.45 2.08 0.18; N 1.91 -1.06 -0.04; N 0.00 0.01 -2.24; N 0.25 -1.81 1.88; W -1.38 -0.74 2.38; W -2.02 0.50 -2.17; Si -1.04 2.86 0.25; Si -0.99 -2.91 -0.02; W -2.84 -1.29 -0.28; N -2.13 1.94 1.26; W 1.42 -2.86 0.66; Si 2.00 2.62 0.44; Si 1.00 -1.10 -3.08; Si 3.20 -0.99 -1.15"}, "at_the_top": {"neighbours": {"N": {"count": 4, "shortest_Å": 2.13, "mean_Å": 2.3}, "Si": {"count": 2, "shortest_Å": 2.94, "mean_Å": 2.98}, "W": {"count": 4, "shortest_Å": 2.86, "mean_Å": 3.14}}, "charge_e": 1.4, "volume_Å³": 18.4, "moment_μB": 0.0, "atoms_near": "N 0.41 2.09 0.10; N 1.89 -1.06 -0.04; N -0.04 0.00 -2.30; N -0.20 -2.22 1.32; W -1.60 -0.47 2.33; Si -1.00 -2.76 -0.20; Si -1.10 2.80 0.27; W -2.05 0.51 -2.22; N -2.14 1.81 1.30; W -2.95 -1.27 -0.42; Si 1.97 2.60 0.38; W 1.58 -2.95 0.50; Si 0.94 -1.11 -3.17; Si 3.14 -1.00 -1.20"}, "moving_most_across_the_top": "N, 2.6 Å from the guest", "at_the_end": {"neighbours": {"N": {"count": 3, "shortest_Å": 2.05, "mean_Å": 2.26}, "W": {"count": 3, "shortest_Å": 2.76, "mean_Å": 3.1}}, "charge_e": 1.3, "volume_Å³": 20.2, "moment_μB": 0.0, "cell's_moment_μB": 0.7}, "jump_Å": 1.44, "neighbours_left_behind": 4, "other_atoms_that_moved_over_1_Å": ["N 2.0"], "band": [[0.0, 0.0], [0.0, 0.17], [0.1, 0.34], [0.3, -0.27], [0.3, -0.64], [0.3, -0.82], [1.4, -0.44]], "band's_warnings": ["neb_end_point"], "moved_with_spin": false, "rise_in_the_cell's_pressure_from_start_to_top_GPa": -0.33, "estimated_change_at_a_relaxed_volume_eV": {"barrier": 0.01}}, "notes_on_the_results": {"doubts": ["Between its ends the band dips 0.4 eV below both, so the barrier isn't that of leaving the lowest state on the way.", "At the end, a host atom lies over 1 Å from its place in the hop of the host's own atom."]}}], "run_times": ["r²SCAN relaxations and elastic bands in our DFT code, for a hop into a vacancy, 4 runs (111 atoms): 37 to 59 s each on one H200.", "searches for lower electronic states, and single points in r²SCAN, PBEsol and RPBE, in our DFT code, 6 runs (111 to 112 atoms): 36 to 115 s each on one H200.", "a search for paths on the learned potential PET-MAD-S 1.6, 4 runs (111 atoms): 51 to 472 s each on 4 vCPUs (Intel Xeon).", "r²SCAN relaxations and elastic bands in our DFT code, for a hop into a vacancy, 4 runs (111 atoms): 18 to 54 s each on one H100.", "searches for lower electronic states, and single points in r²SCAN, PBEsol and RPBE, in our DFT code, 11 runs (111 to 112 atoms): 29 to 99 s each on one H100.", "r²SCAN relaxations in our DFT code, of a guest on the host's site, 4 runs (112 atoms): 174 to 259 s each on 8 vCPUs (AMD EPYC 9755).", "r²SCAN relaxation of an element's crystal in our DFT code, 2 runs (1 to 2 atoms): 9 to 18 s each on 8 vCPUs (AMD EPYC).", "PBEsol relaxation of an element's crystal in our DFT code, 2 runs (1 to 2 atoms): 7 to 12 s each on 8 vCPUs (AMD EPYC).", "RPBE relaxation of an element's crystal in our DFT code, 2 runs (1 to 2 atoms): 8 to 13 s each on 8 vCPUs (AMD EPYC)."]}